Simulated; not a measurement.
{"material": "VIr₃ on H-terminated diamond(111)", "family": "contacts to diamond", "design": {"semiconductor": "diamond", "face": "(111)", "contact": "VIr3", "termination": "H"}, "name": "VIr₃ on H-terminated diamond(111)", "semiconductor": "diamond", "semiconductor_face": "(111)", "contact": "VIr3", "contact_structure": "relaxed from COD 1538096", "contact_space_group": "Pm-3m", "spin": "none, so any magnetic order is left out", "terminating_element": "H", "segregated_element": null, "method": "Periodic cells of alternating semiconductor and contact, each with two interfaces and its own orientation of the contact, which takes the strain. The learned potential PET-MAD chose each cell's endings and arrangement. Our DFT code then relaxed all but the semiconductor's middle in r²SCAN (PAW, 480 eV). A barrier joins r²SCAN's Fermi level to the bulk's HSE06 band edges through the electrostatic potential in that middle, with spin–orbit coupling in the valence edge. It and the interface energy are means of the cell's two interfaces. The interface energy is against the bulk semiconductor and the strained contact, whose strain energy is the learned potential's, at the chemical potentials given, which are in the middle of any range that is left free, and against the pure element for any added atoms. That with no reservoir has each cell at the potentials that favour it least, of those that the two crystals allow. A relaxation has settled once its forces are under 0.12 eV/Å and the next step promises under 0.03 eV, or once they are under 0.35 eV/Å and two steps have gained under 0.03 eV.", "check_against_measurements": {"summary": "This method failed its comparison with measurements on such contacts. Against published hole barriers of 38 contacts on bare or terminated diamond, it was 0.62 eV off (root mean square), and 0.31 eV too high on average. The difference between two contacts or terminations was 0.66 eV off, which ties with the 0.67 eV of predicting none. Compounds and interface energies are unchecked. That comparison came before terminated faces were made to keep their order, and a rerun of most of those cases was no better. The calculated gap is 5.30 eV, against a measured 5.47 (as quoted by Baumann and Nemanich, Journal of Applied Physics 83, 2072, 1998). So these values are this method's, and aren't known to be a real contact's.", "properties": {}}, "notes": ["with one cell, the barrier is that of the arrangement found, and another search could give a different one", "every interface is clean and at 0 K; the search lets the outer 3 to 4 Å of each crystal mix, which for a reactive metal can take up most or all of the contact, as that may be only 11 Å thick", "the search is short and can miss the lowest arrangement, and the barriers have no image lowering or band bending", "the k-mesh is shifted to leave out the zone's centre, so states at a band's very edge aren't sampled; a negative barrier means that the Fermi level lies in the band, and its size is rough", "VASP supplied the band edges' small steps from the k-mesh to the true extrema, and the spin–orbit shift", "each face has one terminating atom for each of its outer atoms, and the search favoured arrangements that keep that layer on it under the contact"], "caution": "Some of these results are doubtful; see the notes after them.", "electron_barrier_eV": 4.55, "hole_barrier_eV": 0.74, "hse06_band_gap_eV": 5.3, "interface_energy_J_per_m2": 0.66, "interface_energy_with_no_reservoir_J_per_m2": 0.66, "values_are": "means over the cells", "cells_without_a_result": 0, "barrier_standard_error_eV": 0.14, "barrier_standard_error_is": "from the 0.14 eV by which such a contact's cells usually scatter", "chemical_potentials_against_the_elements_eV": {"C": 0.0, "V": -1.07, "Ir": -0.36}, "cells": [{"contact_face": "(111)", "contact_strains_percent": [-6.5, -6.5], "area_angstrom2": 22.0, "formula": "C80H8Ir18V6", "electron_barrier_eV": 4.55, "hole_barrier_eV": 0.74, "interface_energy_J_per_m2": 0.66, "k_mesh": [6, 6, 1], "largest_force_eV_per_angstrom": 0.142, "relaxation_settled": true, "thickest_mixed_layer_angstrom": 0.0, "contact_atoms": 24, "contact_atoms_over_3.6_angstrom_from_the_semiconductors": 21, "structure_from_the_learned_potential": {"lattice_angstrom": [[5.035, 0.0, 0.0], [-2.518, 4.361, 0.0], [-0.409, 1.659, 38.461]], "species": ["V", "Ir", "Ir", "Ir", "Ir", "Ir", "V", "Ir", "H", "H", "H", "H", "C", "C", "C", "C", "C", "C", "C", "C", "C", "C", "C", "C", "C", "C", "C", "C", "C", "C", "C", "C", "C", "C", "C", "C", "C", "C", "C", "C", "C", "C", "C", "C", "C", "C", "C", "C", "C", "C", "C", "C", "C", "C", "C", "C", "C", "C", "C", "C", "C", "C", "C", "C", "C", "C", "C", "C", "C", "C", "C", "C", "C", "C", "C", "C", "C", "C", "C", "C", "C", "C", "C", "C", "C", "C", "C", "C", "C", "C", "C", "C", "H", "H", "H", "H", "Ir", "V", "Ir", "Ir", "Ir", "Ir", "Ir", "V", "V", "Ir", "Ir", "Ir", "V", "Ir", "Ir", "Ir"], "cartesian_positions_angstrom": [[-0.584, 3.262, -17.018], [3.172, 1.094, -17.066], [1.914, 3.279, -16.323], [0.65, 1.089, -16.323], [0.012, 4.365, -14.66], [3.792, 2.192, -14.655], [2.559, 4.348, -14.02], [1.26, 2.192, -13.922], [1.258, 2.181, -11.633], [2.522, -0.0, -11.619], [-2.518, 4.361, -11.618], [-1.258, 2.173, -11.613], [2.519, -0.001, -10.518], [1.259, 2.178, -10.509], [-1.258, 2.178, -10.513], [-0.002, 0.0, -10.503], [2.518, 2.904, -10.029], [0.001, 2.907, -10.028], [1.262, 0.725, -10.025], [3.775, 0.727, -10.023], [0.004, 2.907, -8.481], [2.518, 2.906, -8.481], [1.261, 0.726, -8.478], [3.777, 0.726, -8.48], [-1.258, 3.633, -7.964], [0.002, 1.452, -7.966], [2.52, 1.452, -7.963], [1.263, 3.635, -7.963], [2.518, 1.455, -6.418], [-0.001, 1.456, -6.421], [-1.259, 3.633, -6.419], [1.258, 3.635, -6.421], [1.259, 2.182, -5.906], [3.777, 2.18, -5.905], [-0.0, 4.361, -5.907], [-2.518, 4.362, -5.906], [1.26, 2.181, -4.368], [-1.255, 2.179, -4.369], [0.003, 4.359, -4.367], [5.037, 0.0, -4.366], [1.26, 0.728, -3.858], [0.003, 2.905, -3.853], [3.78, 0.725, -3.853], [2.52, 2.907, -3.858], [1.259, 0.727, -2.313], [0.0, 2.907, -2.313], [3.777, 0.727, -2.313], [2.518, 2.907, -2.313], [2.518, 1.454, -1.799], [1.259, 3.634, -1.799], [0.0, 1.454, -1.799], [-1.259, 3.634, -1.799], [2.518, 1.454, -0.257], [1.259, 3.634, -0.257], [0.0, 1.454, -0.257], [-1.259, 3.634, -0.257], [-1.259, 2.18, 0.257], [-2.518, 4.361, 0.257], [1.259, 2.18, 0.257], [0.0, 4.361, 0.257], [-1.259, 2.18, 1.799], [-2.518, 4.361, 1.799], [1.259, 2.18, 1.799], [0.0, 4.361, 1.799], [0.0, 2.907, 2.313], [1.259, 0.727, 2.313], [2.518, 2.907, 2.313], [3.777, 0.727, 2.313], [-0.006, 2.908, 3.858], [1.253, 0.729, 3.855], [2.513, 2.909, 3.854], [3.775, 0.729, 3.856], [-0.003, 1.455, 4.37], [-1.266, 3.636, 4.37], [2.513, 1.456, 4.367], [1.255, 3.634, 4.367], [-0.005, 1.456, 5.908], [-1.265, 3.637, 5.91], [2.515, 1.456, 5.905], [1.253, 3.637, 5.907], [3.772, 2.182, 6.421], [-0.005, 4.364, 6.42], [5.028, 0.003, 6.422], [1.255, 2.182, 6.417], [-1.265, 2.185, 7.97], [-0.009, 4.361, 7.968], [-2.528, 4.364, 7.974], [1.251, 2.185, 7.971], [2.512, 2.91, 8.449], [1.252, 0.729, 8.447], [3.766, 0.732, 8.455], [-0.008, 2.911, 8.458], [3.763, 0.73, 9.555], [0.001, 2.908, 9.557], [1.257, 0.732, 9.562], [2.52, 2.908, 9.571], [2.505, 2.904, 11.873], [1.292, 0.7, 11.934], [3.78, 0.716, 12.576], [0.006, 2.903, 12.571], [1.909, 1.801, 14.238], [-1.873, 3.972, 14.237], [-0.611, 1.798, 14.988], [0.61, 4.0, 14.935], [2.679, 2.803, 16.639], [3.896, 0.642, 17.354], [0.121, 2.83, 17.36], [1.378, 0.647, 16.6], [-0.523, 1.743, 19.783], [-1.749, 3.907, 19.015], [2.024, 1.722, 19.015], [0.766, 3.907, 19.747]]}, "structure_relaxed_in_r2scan": {"lattice_angstrom": [[5.035, 0.0, 0.0], [-2.518, 4.361, 0.0], [-0.421, 1.673, 38.585]], "species": ["V", "Ir", "Ir", "Ir", "Ir", "Ir", "V", "Ir", "H", "H", "H", "H", "C", "C", "C", "C", "C", "C", "C", "C", "C", "C", "C", "C", "C", "C", "C", "C", "C", "C", "C", "C", "C", "C", "C", "C", "C", "C", "C", "C", "C", "C", "C", "C", "C", "C", "C", "C", "C", "C", "C", "C", "C", "C", "C", "C", "C", "C", "C", "C", "C", "C", "C", "C", "C", "C", "C", "C", "C", "C", "C", "C", "C", "C", "C", "C", "C", "C", "C", "C", "C", "C", "C", "C", "C", "C", "C", "C", "C", "C", "C", "C", "H", "H", "H", "H", "Ir", "V", "Ir", "Ir", "Ir", "Ir", "Ir", "V", "V", "Ir", "Ir", "Ir", "V", "Ir", "Ir", "Ir"], "cartesian_positions_angstrom": [[-0.576, 3.254, -17.108], [3.174, 1.088, -17.145], [1.909, 3.28, -16.401], [0.644, 1.09, -16.4], [0.011, 4.357, -14.717], [3.796, 2.194, -14.714], [2.548, 4.357, -14.135], [1.272, 2.186, -13.991], [1.26, 2.181, -11.632], [2.519, 0.0, -11.619], [-2.517, 4.359, -11.622], [-1.259, 2.18, -11.619], [2.519, 0.0, -10.517], [1.259, 2.18, -10.507], [-1.258, 2.18, -10.517], [0.0, 0.001, -10.509], [2.519, 2.906, -10.032], [0.0, 2.908, -10.031], [1.261, 0.726, -10.03], [3.776, 0.728, -10.028], [0.002, 2.906, -8.479], [2.517, 2.906, -8.478], [1.259, 0.727, -8.476], [3.778, 0.726, -8.477], [-1.258, 3.633, -7.969], [0.0, 1.453, -7.965], [2.519, 1.453, -7.965], [1.259, 3.633, -7.966], [2.517, 1.453, -6.421], [-0.0, 1.452, -6.422], [-1.26, 3.633, -6.425], [1.259, 3.633, -6.423], [1.258, 2.18, -5.909], [3.776, 2.18, -5.91], [-0.001, 4.359, -5.912], [-2.518, 4.36, -5.909], [1.259, 2.18, -4.367], [-1.258, 2.18, -4.367], [0.0, 4.36, -4.369], [5.036, -0.0, -4.367], [1.26, 0.726, -3.854], [0.0, 2.907, -3.854], [3.776, 0.726, -3.854], [2.518, 2.906, -3.855], [1.259, 0.727, -2.313], [0.0, 2.907, -2.313], [3.777, 0.727, -2.313], [2.518, 2.907, -2.313], [2.518, 1.454, -1.799], [1.259, 3.634, -1.799], [0.0, 1.454, -1.799], [-1.259, 3.634, -1.799], [2.518, 1.454, -0.257], [1.259, 3.634, -0.257], [0.0, 1.454, -0.257], [-1.259, 3.634, -0.257], [-1.259, 2.18, 0.257], [-2.518, 4.361, 0.257], [1.259, 2.18, 0.257], [0.0, 4.361, 0.257], [-1.259, 2.18, 1.799], [-2.518, 4.361, 1.799], [1.259, 2.18, 1.799], [0.0, 4.361, 1.799], [0.0, 2.907, 2.313], [1.259, 0.727, 2.313], [2.518, 2.907, 2.313], [3.777, 0.727, 2.313], [-0.0, 2.907, 3.855], [1.258, 0.727, 3.854], [2.517, 2.907, 3.855], [3.777, 0.727, 3.855], [-0.0, 1.454, 4.369], [-1.259, 3.634, 4.366], [2.517, 1.453, 4.366], [1.258, 3.634, 4.368], [-0.0, 1.455, 5.913], [-1.26, 3.633, 5.91], [2.518, 1.455, 5.909], [1.26, 3.633, 5.912], [3.776, 2.18, 6.424], [-0.001, 4.362, 6.418], [5.036, 0.0, 6.421], [1.26, 2.179, 6.424], [-1.258, 2.181, 7.975], [0.001, 4.36, 7.969], [-2.52, 4.361, 7.975], [1.258, 2.182, 7.978], [2.518, 2.907, 8.452], [1.26, 0.726, 8.45], [3.775, 0.727, 8.459], [-0.001, 2.909, 8.462], [3.778, 0.729, 9.561], [0.0, 2.904, 9.564], [1.256, 0.729, 9.566], [2.519, 2.907, 9.576], [2.513, 2.899, 11.9], [1.275, 0.707, 12.011], [3.775, 0.704, 12.595], [0.009, 2.904, 12.592], [1.906, 1.801, 14.271], [-1.874, 3.974, 14.271], [-0.62, 1.801, 15.014], [0.616, 3.995, 14.977], [2.664, 2.812, 16.671], [3.886, 0.65, 17.39], [0.11, 2.835, 17.391], [1.373, 0.651, 16.616], [-0.518, 1.742, 19.861], [-1.749, 3.906, 19.057], [2.028, 1.726, 19.057], [0.758, 3.912, 19.792]]}}], "notes_on_the_results": {"notes": ["in cell 1 the thin contact has sheared, changed its structure or lost its order, as most atoms in its middle have left its crystal's sites, and the interface energy includes what that gained"]}, "run_times": ["structure search with the learned potential PET-MAD, 2 runs (112 atoms): 1,094 to 1,108 s each on 16 vCPUs (AMD EPYC).", "r²SCAN relaxation in our DFT code (112 atoms): 254 s on 16 vCPUs (Intel Xeon).", "r²SCAN single point in our DFT code (112 atoms): 237 s on 16 vCPUs (AMD EPYC)."]}